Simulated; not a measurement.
{"formula": "Cs2Na3TlO4", "space_group": "P2_1/c", "property": "relaxed structure and formation energy", "method": {"name": "r²SCAN", "program": "dft", "known_error": "On oxides and halides in our tests, it missed measured formation enthalpies by 0.07 eV per atom and volumes by 1% on average. Its competing phases and elements may have used any of our builds. Put on one zero, their energies agreed within 0.13 meV per atom in nine of ten, but about one magnetic run in fifty ended in another state."}, "notes": ["A learned potential took the relaxation's first steps, and DFT finished it. No distortion of lower symmetry was looked for, except any that an order of spins or orbitals brings, so the crystal may be unstable against one.", "The values with spin–orbit coupling rest on a further run, with no atom moved. All the others leave it out.", "The hull is built from a list of measured and predicted phases of these elements, in the same method. Most of those were relaxed by a learned potential and then loosely by DFT, which in a few left the potential's cell as it was.", "Without spin–orbit coupling, which lowers free atoms of Tl, Pb, Bi and Po, the cohesive energy is too high.", "A label such as Cs1 counts that element's sites, in the structure's order.", "The formation energy is relative to bcc Cs, bcc Na, hcp Tl and O₂ molecules.", "Our list of phases has no other structure of this formula, so none was compared.", "The gap in r²SCAN is typically 20 to 30% too narrow, by our tests."], "structure": {"cell": {"a": 6.409, "b": 10.152, "c": 12.618, "beta": 111.15}, "sites": [["Cs", "4e", 0.216, 0.23, 0.1085], ["Cs", "4e", 0.2182, 0.002, 0.8641], ["Na", "4e", 0.1143, 0.7436, 0.198], ["Na", "4e", 0.1373, 0.0073, 0.4315], ["Na", "4e", 0.4089, 0.5254, 0.7945], ["Tl", "4e", 0.4022, 0.7199, 0.0631], ["O", "4e", 0.2357, 0.5586, 0.123], ["O", "4e", 0.2479, 0.1772, 0.3456], ["O", "4e", 0.2753, 0.5985, 0.6085], ["O", "4e", 0.2744, 0.6902, 0.8805]], "relaxed_in": "r²SCAN", "before_relaxation": {"source": "a calculated one from the Materials Project", "space_group": "P2_1/c", "cell": {"a": 6.506, "b": 10.337, "c": 12.796, "beta": 110.66}, "sites": [["Cs", "4e", 0.215, 0.2289, 0.1084], ["Cs", "4e", 0.2215, 0.0017, 0.8654], ["Na", "4e", 0.112, 0.7441, 0.1988], ["Na", "4e", 0.1398, 0.0084, 0.4316], ["Na", "4e", 0.4129, 0.526, 0.794], ["Tl", "4e", 0.4007, 0.7193, 0.0634], ["O", "4e", 0.2331, 0.5588, 0.1232], ["O", "4e", 0.2509, 0.1776, 0.3439], ["O", "4e", 0.2773, 0.5978, 0.6082], ["O", "4e", 0.2773, 0.6906, 0.8811]]}}, "values": {"formation_energy_eV_per_atom": -1.307, "energy_above_hull_meV_per_atom": 0, "cohesive_energy_eV_per_atom": 3.11, "band_gap_eV": 2.04, "gap_is_direct": true, "least_direct_gap_eV": 2.04, "density_g_per_cm3": 5.23, "volume_Å3_per_atom": 19.14, "magnetic_order": "none", "formation_energy_with_spin_orbit_eV_per_atom": -1.303, "band_gap_with_spin_orbit_eV": 2.04, "least_direct_gap_with_spin_orbit_eV": 2.04, "dimensions_of_bonding": 3, "is_polar": false, "nearest_neighbours_Å": {"Tl–O": 2.16, "Na–O": 2.26, "Cs–O": 2.97}, "neighbours": {"Cs1": "7 O at 2.97 to 3.60 Å and 4 Na at 3.37 to 3.53 Å [1 more O at 3.93 Å]", "Cs2": "6 O at 3.14 to 3.45 Å and 2 Na at 3.17 and 3.26 Å [1 more O at 3.68 Å]", "Na1 and Na2": "4 O at 2.26 to 2.40 Å [NaO₄, with angles of 93 to 133°]", "Na3": "4 O at 2.30 to 2.49 Å [NaO₄, with angles of 91 to 122°]", "Tl": "4 O (1 at 2.16, 2 at 2.17 and 1 at 2.23 Å) [TlO₄ tetrahedron, angles 102 to 117°]", "O1": "1 Tl at 2.23 Å, 4 Na (2 at 2.30 and 2 at 2.36 Å) and 2 Cs at 3.15 and 3.34 Å", "O2 and O4": "1 Tl at 2.16 to 2.17 Å, 3 Na at 2.26 to 2.49 Å and 3 Cs at 2.97 to 3.52 Å", "O3": "1 Tl at 2.17 Å, 2 Na at 2.31 and 2.40 Å and 5 Cs at 3.14 to 3.60 Å"}, "shortest_distances_of_other_pairs_Å": {"Na–Na": 2.88, "Na–Tl": 2.94, "Cs–Tl": 3.62, "Cs–Cs": 3.76}, "lowest_mixture_of_other_formulas": [{"formula": "Cs3TlO3", "space_group": "P2_1/c", "share_of_atoms": 0.467, "formation_energy_eV_per_atom": -1.216, "structure_is_from": "the Materials Project"}, {"formula": "Na5TlO4", "space_group": "Pbca", "share_of_atoms": 0.333, "formation_energy_eV_per_atom": -1.339, "structure_is_from": "the Materials Project"}, {"formula": "Na2O", "space_group": "Fm-3m", "share_of_atoms": 0.2, "formation_energy_eV_per_atom": -1.356, "structure_is_from": "the Materials Project"}], "energy_above_that_mixture_meV_per_atom": -22}, "notes_on_the_results": {"notes": ["Through their 4 O, Na1 and Na3 each share edges with 2 Na and 1 Tl, and corners with 4 Na (Na–O–Na 102 to 144°) and 2 Tl. Through its 4 O, Na2 shares edges with 3 Na and 1 Tl, and corners with 4 Na (Na–O–Na 102 to 144°) and 2 Tl. Through its 4 O, Tl shares edges with 3 Na, and corners with 6 Na. That count leaves out Cs.", "The relaxed crystal is itself among the listed phases, one from the Materials Project, and the Materials Project or the COD lists a sample in its space group.", "No moments survive from a start with parallel spins.", "The band gap is direct, at Γ."]}, "run_times": {"relaxation_and_ground_state": ["The learned potential PET-MAD, first guess at the structure, which DFT may not use (40 atoms): 15 s on 4 vCPUs (AMD EPYC).", "r²SCAN single point, 2 runs (40 atoms): 19 s (16 k-points, spin-polarised) and 19 s (54 k-points) on 16 vCPUs (AMD EPYC).", "r²SCAN single point (40 atoms, 12 k-points): 18 s on 4 vCPUs (Intel Xeon).", "r²SCAN relaxation (40 atoms, 16 k-points, 4 steps): 17 s on 16 vCPUs (AMD EPYC).", "r²SCAN single point with band energies, 3 runs (40 atoms, 16 k-points): from 12 s (bands at 8 k-points) to 31 s (bands at 50 k-points) on 16 vCPUs (AMD EPYC), summing to 56 s.", "r²SCAN+SOC single point with band energies (40 atoms, 12 k-points, bands at 13 k-points): 38 s on 16 vCPUs (AMD EPYC).", "Together these used 42 vCPU-minutes."]}}